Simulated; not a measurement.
{"formula": "VAs", "space_group": "Cmcm", "property": "Raman spectrum", "method": {"name": "harmonic modes at Γ, from force constants by displacements in r²SCAN", "program": "The DFT code, with our own scripts for the modes and their symmetries", "known_error": "In our tests on 8 metals, half of 23 measured Raman lines were met within 2.1%, but three were 13 to 15% off."}, "notes": ["The lines' areas aren't calculated.", "Scattering by magnons is left out.", "The k-points can move a metal's low modes far: in our tests a denser mesh raised one by half in one metal, and made a large imaginary one real in another.", "The remaining notes are on the crystal's structure and ground state.", "A non-collinear magnetic order, of which none was calculated, may be lower.", "r²SCAN can give a metal moments that are too large, or that the real one lacks, and can choose the wrong order.", "r²SCAN's large moments on V made several metals' volumes over 5% too large in our tests."], "caution": "Some of these results are doubtful; see the notes after them.", "structure": {"cell": {"a": 3.453, "b": 6.127, "c": 6.186}, "sites": [["V", "4a", 0, 0, 0], ["As", "4c", 0, 0.3328, 0.25]], "relaxed_in": "r²SCAN", "starting_structure": "a calculated one from the Materials Project"}, "values": {"lines_allowed_by_symmetry": 3, "strongest_line_cm-1": null, "strongest_line_percent_of_area": null, "strongest_line_efficiency_1e-9_per_cm_per_sr": null, "total_efficiency_1e-9_per_cm_per_sr": null, "lines": [{"frequency_cm-1": 183, "symmetry": "B1g", "kinetic_energy_and_motion": "As 100%"}, {"frequency_cm-1": 191, "symmetry": "Ag", "kinetic_energy_and_motion": "As 100%"}, {"frequency_cm-1": 222, "symmetry": "B3g", "kinetic_energy_and_motion": "As 100%"}], "optical_modes_by_where_symmetry_allows_them": {"Raman": "Ag + B1g + B3g", "infrared": "2B1u + 2B2u + B3u", "neither Raman nor infrared": "Au"}}, "ground_state": {"method": "r²SCAN", "program": "dft", "energy_above_hull_meV_per_atom": 0, "magnetic_order": "antiferromagnetic"}, "notes_on_the_results": {"notes": ["In r²SCAN the crystal has no gap, so any laser would be in resonance.", "A separate calculation of its harmonic spectrum, by frozen waves, found no imaginary mode at its own wavevectors.", "The remaining notes are on the crystal's structure and ground state.", "The crystal's relaxation moved far from the starting structure.", "The crystal's relaxation began in space group Pnma with 8 atoms in the primitive cell, and ended within 0.03 Å of the higher symmetry of space group Cmcm."]}, "run_times": {"this_property": ["r²SCAN finite-difference Γ-point phonons with their ground state (8 atoms, 648 k-points, spin-polarised): 13 min on 16 vCPUs (AMD EPYC)."]}}